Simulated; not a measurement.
{"formula": "BiBSe3O9", "space_group": "P2_1/c", "property": "refractive index and optical absorption", "method": {"name": "r²SCAN with spin–orbit coupling, by independent particles, with the shift that would give HSE06's gap without the coupling, and without excitons, local fields or phonons", "program": "dft", "known_error": "In our tests it missed 15 measured gaps of compounds of Tl, Pb or Bi by 0.4 eV on average, mostly too low, and eight refractive indices were 4% too high."}, "notes": ["Each transition is smeared by 0.1 eV, which limits how well an onset is placed.", "The remaining notes are on the crystal's structure and ground state.", "With spin–orbit coupling a gap in r²SCAN is usually too narrow, so it needn't be nearer the real one than the gap without."], "caution": "The crystal's structure or ground state is in some doubt; see the notes after the results.", "structure": {"cell": {"a": 7.53, "b": 7.54, "c": 15.366, "beta": 119.55}, "sites": [["Bi", "4e", 0.071, 0.0498, 0.268], ["B", "4e", 0.3526, 0.0322, 0.5608], ["Se", "4e", 0.0539, 0.2034, 0.9617], ["Se", "4e", 0.3639, 0.724, 0.4481], ["Se", "4e", 0.4068, 0.1339, 0.7502], ["O", "4e", 0.0466, 0.6806, 0.6665], ["O", "4e", 0.1135, 0.7479, 0.362], ["O", "4e", 0.2147, 0.0384, 0.0112], ["O", "4e", 0.2229, 0.1194, 0.465], ["O", "4e", 0.2656, 0.0461, 0.6265], ["O", "4e", 0.2759, 0.0308, 0.7981], ["O", "4e", 0.3096, 0.1593, 0.2285], ["O", "4e", 0.3753, 0.6612, 0.0475], ["O", "4e", 0.4372, 0.6108, 0.89]], "relaxed_in": "r²SCAN", "starting_structure": "a calculated one from the Open Quantum Materials Database"}, "values": {"refractive_index_at_long_wavelengths": 2.01, "electronic_permittivity": 4.05, "refractive_index_at_589_nm": 2.07, "refractive_index_at_589_nm_by_polarisation": {"nearly perpendicular to the bc plane": 2.02, "at 5° from c": 2.08, "along b": 2.1}, "birefringence_at_long_wavelengths": 0.078, "birefringence_at_589_nm": 0.085, "abbe_number": 25, "onset_of_direct_absorption_at_1_per_μm_eV": 4.25, "onset_above_band_gap_eV": 0.07, "onset_of_direct_absorption_at_10_per_μm_eV": 4.57, "direct_absorption_at_589_nm_per_μm": 0, "efficiency_of_an_ideal_solar_cell_0.5_μm_thick_by_direct_absorption_percent": 0.0}, "ground_state": {"method": "r²SCAN", "program": "dft", "energy_above_hull_meV_per_atom": 0, "magnetic_order": "none"}, "notes_on_the_results": {"notes": ["Every transition is moved up by 0.87 eV, which without the coupling would make the least direct gap 4.81 eV, as in HSE06. The coupling narrows r²SCAN's least direct gap by 0.57 eV, to 3.38 eV, which the shift makes 4.25 eV. It narrows r²SCAN's band gap by 0.54 eV, and the same change turns the 4.72 eV in HSE06 into 4.18 eV.", "Some polarisation reaches 1 per μm at 4.25 eV, and at 4.40 eV all of them do, a spread of 0.15 eV. The first polarisation lies along b and the last at 50° from a, 90° apart.", "Up to 11 eV, the mean ε₂, smoothed by 0.1 eV, has peaks of 2.6 at 4.9 eV and 5.2 at 7.0 eV.", "Without the coupling, by the same functional and shift, absorption would reach 1 per μm at 4.96 eV, which is 0.24 eV above its band gap of 4.72 eV; the spread between polarisations would be 0.29 eV; the index at 589 nm would be 2.04; the Abbe number would be 30.0; a film's efficiency would be 0.0%.", "The remaining notes are on the crystal's structure and ground state.", "The ground state's band edges weren't searched for again with spin–orbit coupling, so its gap with that may be too wide.", "Without spin–orbit coupling, a wide gap in r²SCAN of an oxide of Bi is typically within about 10% of the measured edge of absorption."]}, "run_times": {"this_property": ["r²SCAN single point (56 atoms, 18 k-points): 9 s on 16 vCPUs (AMD EPYC).", "HSE06 single point with band energies (56 atoms, 8 k-points, bands at 4 k-points): 49 s on 32 vCPUs (Intel Xeon).", "r²SCAN+SOC single point with band energies (56 atoms, 18 k-points, with a search for the band edges over many further k-points): 45 s on 16 vCPUs (AMD EPYC).", "r²SCAN+SOC single point with independent-particle optics (56 atoms, 18 k-points, 144-point k-mesh for the optics, 806 bands): 17 min on 16 vCPUs (Intel Xeon).", "r²SCAN single point with independent-particle optics, 2 runs (56 atoms, 403 bands): 56 s (24 k-points, 12-point k-mesh for the optics, k·p interpolation between the k-points) and 82 s (18 k-points, 144-point k-mesh for the optics) on 16 vCPUs (AMD EPYC).", "Together these used 5.8 vCPU-hours."]}}